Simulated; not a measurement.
{"material": "amorphous SiO₂/largely crystalline HfO₂ with an oxide layer of 75% Te and 25% Sr", "family": "dipole layers between amorphous silica and largely crystalline hafnia", "design": {"dopant": "Sr", "codopant": "Te", "share": 75}, "added_cations_1e14_per_cm2": {"Sr": 1.81, "Te": 5.44}, "method": "Learned potentials made this structure. NEP89 quenched the two films, and PET-MAD relaxed them, and then, with every mass set to 25 u, melted the middle of the stack at 5000 K, held it at 3200 K for 4.5 ps, cooled it to 1400 K in 9 ps and then to 100 K, and relaxed it. r²SCAN at 500 eV (PAW, Γ point, dipole correction) then relaxed it for up to 12 steps, towards 0.12 eV/Å. Atoms tagged 0 stayed where the potentials put them, and those tagged 2 moved as one body. The undoped stacks' and crystalline oxides' values were calculated beforehand in the DFT code, with the same PAW files. A threshold shift is the vacuum step of a blank, which is the same stack with a layer of HfO₂, less this stack's.", "check_against_measurements": "This method missed its check: for six elements, differences between mean shifts were 0.32 V off, where 0.25 was allowed and predicting no change gives 0.44. That supports a large change's direction, and not its size. The other quantities are unchecked. Measured with Sr alone, in other stacks: the most negative of five caps of unknown dose (Kirsch et al., Applied Physics Letters, 2008), whose shifts were 0.25 to 0.6 V in size (Sivasubramani et al., VLSI Symposium 2007). No measured shift was compared for Te.", "limits": "There is no silicon channel, gate metal or fixed charge, and the layer was put at the interface by hand. The potentials have no explicit long-range electrostatics. PET-MAD's energies favour large dipoles more than r²SCAN's do, so it probably exaggerates differences between layers. The slab's free faces can set its gap. The melt's height is fixed by an assumed volume for each oxide, which the added thickness mostly repeats.", "note": "This is one small glass. Its step scatters from glass to glass by 0.6 to 1.2 V, depending on the layer, so only the mean of many is a prediction. A state's shares are as the DFT code divides it among the atoms, and another division would give other shares.", "zero_of_the_shifts": "The blank only adds HfO₂ to HfO₂, which should shift nothing, yet its vacuum step lies 0.26 ± 0.05 V from that of the stack with no layer, for an unknown cause. So the zero of these shifts is unsure by about that much, and those from the blank were mostly more negative than the measured ones.", "threshold_shift_of_all_cells_V": {"mean": -0.873, "standard_error": 0.079, "cells": 127, "mean_from_the_stack_with_no_layer": -0.61}, "r2SCAN": {"vacuum_step_hafnia_less_silica_eV": 0.429, "slab_gap_eV": 3.192, "highest_filled_state_shares": {"Si": 0.04, "O": 0.91, "Hf": 0.01, "Te": 0.03, "Sr": 0.01}, "lowest_empty_state_shares": {"Si": 0.01, "O": 0.46, "Hf": 0.05, "Te": 0.49, "Sr": 0.0}, "threshold_shift_V": -1.955, "largest_force_left_eV_per_angstrom": 0.113, "dopants": {"Sr": {"effective_coordination_number": 4.4, "oxygen_bond_angstrom": 2.459, "share_of_its_oxygens_on_Si": 0.45, "share_of_its_oxygens_on_Hf": 0.36}, "Te": {"effective_coordination_number": 3.31, "oxygen_bond_angstrom": 1.933, "share_of_its_oxygens_on_Si": 0.06, "share_of_its_oxygens_on_Hf": 0.62}}, "Si_O_Si_bridges": 46, "oxygens_on_one_Si": 4, "O_O_bonds": 0}, "structure_from_the_learned_potentials": {"cell_angstrom": [10.5, 10.5, 30.0], "elements": "Si Si O O Si O Si O Si Si O O O O O O Si O O Si O O Si O O O O O Si O O O O Si O O Si Si O O Si O Si Si O O Si Si O O O O O O Si O O O O O O O Si O O Si O Si Si O O Si O O O Hf Hf O Hf Hf O Hf Hf O O O O O O Hf O O O O O O O O O Hf Hf O O O Hf Hf O O O Hf O O O O Hf O Hf O O Hf Hf O Hf Hf Hf Hf O O O O O Hf O Hf O O O O O Hf O O O Hf Te Te O O O Te O O O O O Te Sr O O O O O Te Te O Sr", "tags": "1010111100011110001000011011000000011001111000111010100111000110000100011122122211121221221112212221211211121222212111221211212111222211212111221111111111111111111111", "positions_angstrom": [[0.786, 3.691, 11.99], [3.743, 7.962, 6.257], [9.499, 7.474, 12.706], [6.683, 7.696, 8.152], [9.485, 6.024, 11.877], [1.283, 7.931, 9.525], [6.036, 9.457, 11.991], [2.716, 5.626, 9.33], [7.82, 4.75, 7.31], [2.595, 2.684, 7.586], [5.491, 1.182, 6.423], [5.284, 0.15, 12.855], [4.333, 5.605, 12.368], [6.874, 1.895, 11.813], [6.074, 9.806, 10.393], [7.615, 5.301, 8.828], [2.109, 6.927, 8.566], [10.08, 1.79, 8.423], [6.209, 6.528, 10.626], [6.416, 6.373, 9.036], [4.412, 10.348, 8.385], [3.906, 3.559, 7.906], [4.159, 0.345, 6.849], [7.55, 9.224, 12.49], [5.078, 8.169, 12.181], [9.396, 4.462, 7.146], [4.614, 2.904, 12.797], [4.446, 1.29, 10.728], [6.806, 7.455, 6.54], [1.114, 6.364, 7.434], [6.284, 1.548, 8.92], [2.072, 2.208, 9.022], [2.573, 7.153, 5.405], [4.028, 4.717, 9.026], [5.128, 5.672, 8.374], [0.139, 3.312, 10.487], [10.144, 7.927, 9.645], [6.64, 1.864, 7.354], [7.368, 5.939, 6.284], [2.381, 3.792, 11.888], [0.606, 0.759, 12.414], [0.287, 5.147, 12.435], [9.123, 8.985, 12.202], [9.496, 8.738, 6.612], [3.752, 9.564, 5.957], [1.523, 3.654, 6.913], [5.358, 1.627, 12.088], [0.628, 1.973, 9.667], [4.543, 4.025, 10.384], [0.493, 5.216, 5.217], [6.553, 6.467, 13.474], [6.892, 3.44, 7.077], [1.987, 0.203, 13.031], [9.544, 8.254, 8.173], [1.056, 6.641, 5.842], [9.782, 6.496, 10.3], [9.518, 9.056, 10.62], [0.669, 0.796, 10.764], [3.296, 7.754, 7.821], [2.926, 1.389, 6.696], [8.011, 1.134, 6.957], [7.356, 2.257, 17.27], [3.953, 4.109, 11.912], [10.473, 7.84, 5.66], [5.292, 7.533, 5.924], [9.605, 1.288, 6.929], [10.063, 10.273, 6.547], [5.266, 0.466, 9.615], [0.107, 3.94, 6.209], [7.954, 8.522, 6.07], [10.096, 2.412, 5.82], [5.648, 6.607, 12.216], [3.226, 5.797, 20.689], [5.665, 0.531, 19.056], [1.888, 4.072, 22.966], [8.608, 0.571, 24.348], [6.779, 2.316, 19.278], [4.607, 7.576, 22.773], [3.361, 0.573, 24.358], [6.022, 2.322, 23.247], [9.989, 5.743, 15.622], [1.869, 9.262, 19.324], [4.287, 4.043, 20.656], [9.859, 4.075, 22.762], [8.178, 3.758, 19.56], [9.858, 0.574, 22.766], [4.657, 2.326, 24.724], [5.743, 9.37, 21.146], [4.607, 0.576, 22.77], [0.775, 5.823, 23.248], [6.153, 7.673, 19.278], [0.501, 7.54, 19.15], [0.1, 2.335, 21.015], [9.856, 7.574, 22.763], [1.888, 7.575, 22.968], [3.238, 9.297, 20.931], [9.906, 2.325, 24.722], [7.466, 9.324, 24.772], [7.465, 5.819, 24.777], [7.034, 9.532, 19.552], [6.022, 9.323, 23.25], [4.834, 8.57, 15.43], [8.098, 0.938, 19.885], [2.215, 2.323, 24.783], [9.802, 7.536, 20.716], [9.843, 0.486, 20.659], [0.352, 4.57, 18.876], [2.216, 9.324, 24.782], [0.626, 9.358, 21.112], [3.36, 7.573, 24.359], [7.137, 0.573, 22.956], [4.607, 4.08, 22.772], [1.887, 0.573, 22.969], [5.671, 0.689, 15.852], [0.775, 2.322, 23.251], [5.79, 2.314, 21.1], [0.739, 7.36, 15.893], [5.764, 5.817, 21.083], [9.907, 9.319, 24.722], [8.611, 7.569, 24.349], [9.857, 4.21, 20.54], [7.464, 2.32, 24.771], [4.174, 0.621, 20.552], [4.452, 7.604, 20.617], [0.774, 9.322, 23.251], [1.831, 5.95, 19.122], [7.138, 4.073, 22.957], [1.05, 9.02, 17.107], [8.267, 5.916, 17.707], [3.165, 7.691, 18.992], [7.134, 7.571, 22.964], [3.36, 4.073, 24.358], [9.906, 5.82, 24.719], [8.61, 4.07, 24.347], [0.571, 5.835, 21.145], [5.578, 5.983, 17.34], [4.657, 5.824, 24.734], [4.882, 3.293, 16.418], [2.214, 5.824, 24.778], [6.879, 5.693, 19.281], [3.239, 2.399, 20.69], [8.581, 9.136, 20.746], [4.659, 9.325, 24.728], [6.02, 5.82, 23.255], [4.486, 9.97, 16.662], [3.121, 9.332, 13.885], [0.07, 10.479, 18.85], [2.995, 10.448, 15.478], [8.518, 6.059, 20.481], [9.804, 9.968, 17.014], [9.48, 8.447, 15.793], [9.927, 10.237, 12.879], [8.283, 5.035, 11.895], [7.624, 4.343, 15.622], [1.93, 6.298, 17.044], [9.161, 4.527, 16.803], [7.197, 7.162, 15.576], [3.001, 0.293, 18.884], [0.383, 2.34, 12.849], [8.2, 9.32, 17.869], [5.674, 4.041, 19.151], [3.294, 4.541, 18.41], [6.478, 2.592, 15.646], [4.042, 5.097, 16.765], [1.807, 8.056, 14.365], [7.981, 3.33, 10.473]]}, "structure_after_r2SCAN": {"cell_angstrom": [10.5, 10.5, 30.0], "elements": "Si Si O O Si O Si O Si Si O O O O O O Si O O Si O O Si O O O O O Si O O O O Si O O Si Si O O Si O Si Si O O Si Si O O O O O O Si O O O O O O O Si O O Si O Si Si O O Si O O O Hf Hf O Hf Hf O Hf Hf O O O O O O Hf O O O O O O O O O Hf Hf O O O Hf Hf O O O Hf O O O O Hf O Hf O O Hf Hf O Hf Hf Hf Hf O O O O O Hf O Hf O O O O O Hf O O O Hf Te Te O O O Te O O O O O Te Sr O O O O O Te Te O Sr", "tags": "1010111100011110001000011011000000011001111000111010100111000110000100011122122211121221221112212221211211121222212111221211212111222211212111221111111111111111111111", "positions_angstrom": [[0.773, 3.745, 11.968], [3.743, 7.962, 6.257], [9.498, 7.522, 12.705], [6.683, 7.696, 8.152], [9.474, 6.068, 11.893], [1.277, 7.93, 9.523], [6.009, 9.471, 11.986], [2.712, 5.62, 9.32], [7.82, 4.75, 7.31], [2.595, 2.684, 7.586], [5.491, 1.182, 6.423], [5.276, 0.169, 12.846], [4.331, 5.618, 12.36], [6.841, 1.926, 11.8], [6.064, 9.815, 10.387], [7.615, 5.301, 8.828], [2.109, 6.927, 8.566], [10.08, 1.79, 8.423], [6.202, 6.54, 10.62], [6.416, 6.373, 9.036], [4.412, 10.348, 8.385], [3.906, 3.559, 7.906], [4.159, 0.345, 6.849], [7.527, 9.24, 12.474], [5.044, 8.19, 12.151], [9.396, 4.462, 7.146], [4.586, 2.914, 12.792], [4.426, 1.297, 10.721], [6.806, 7.455, 6.54], [1.114, 6.364, 7.434], [6.284, 1.548, 8.92], [2.072, 2.208, 9.022], [2.573, 7.153, 5.405], [4.028, 4.717, 9.026], [5.128, 5.672, 8.374], [0.155, 3.377, 10.447], [10.137, 7.946, 9.654], [6.64, 1.864, 7.354], [7.368, 5.939, 6.284], [2.369, 3.826, 11.877], [0.567, 0.82, 12.407], [0.291, 5.202, 12.421], [9.104, 9.026, 12.2], [9.496, 8.738, 6.612], [3.752, 9.564, 5.957], [1.523, 3.654, 6.913], [5.333, 1.641, 12.086], [0.621, 2.011, 9.662], [4.539, 4.027, 10.383], [0.493, 5.216, 5.217], [6.541, 6.545, 13.465], [6.892, 3.44, 7.077], [1.948, 0.292, 12.998], [9.544, 8.254, 8.173], [1.056, 6.641, 5.842], [9.756, 6.523, 10.305], [9.507, 9.083, 10.615], [0.617, 0.842, 10.756], [3.296, 7.754, 7.821], [2.926, 1.389, 6.696], [8.011, 1.134, 6.957], [7.125, 2.398, 17.258], [3.944, 4.125, 11.91], [10.473, 7.84, 5.66], [5.292, 7.533, 5.924], [9.605, 1.288, 6.929], [10.063, 10.273, 6.547], [5.259, 0.475, 9.618], [0.107, 3.94, 6.209], [7.954, 8.522, 6.07], [10.096, 2.412, 5.82], [5.634, 6.64, 12.21], [2.946, 6.071, 20.641], [5.387, 0.812, 19.011], [1.588, 4.36, 22.915], [8.307, 0.859, 24.297], [6.504, 2.591, 19.243], [4.306, 7.865, 22.721], [3.061, 0.861, 24.306], [5.722, 2.611, 23.196], [9.735, 5.963, 15.665], [1.573, 9.542, 19.265], [4.004, 4.308, 20.614], [9.558, 4.363, 22.71], [7.916, 4.024, 19.488], [9.557, 0.862, 22.714], [4.357, 2.615, 24.673], [5.443, 9.66, 21.083], [4.306, 0.865, 22.718], [0.474, 6.111, 23.196], [5.87, 7.954, 19.229], [0.22, 7.814, 19.097], [-0.197, 2.62, 20.96], [9.556, 7.862, 22.711], [1.587, 7.863, 22.916], [2.934, 9.592, 20.872], [9.605, 2.614, 24.671], [7.165, 9.612, 24.72], [7.164, 6.107, 24.725], [6.757, 9.814, 19.513], [5.722, 9.611, 23.198], [4.575, 8.765, 15.45], [7.792, 1.212, 19.896], [1.914, 2.612, 24.732], [9.516, 7.812, 20.67], [9.554, 0.768, 20.61], [0.044, 4.869, 18.811], [1.915, 9.612, 24.731], [0.334, 9.641, 21.05], [3.059, 7.862, 24.308], [6.836, 0.861, 22.905], [4.307, 4.369, 22.721], [1.586, 0.862, 22.918], [5.354, 0.913, 15.842], [0.474, 2.611, 23.2], [5.493, 2.598, 21.047], [0.479, 7.604, 15.874], [5.476, 6.106, 21.03], [9.606, 9.608, 24.671], [8.31, 7.858, 24.297], [9.569, 4.49, 20.5], [7.163, 2.609, 24.72], [3.896, 0.896, 20.497], [4.166, 7.892, 20.57], [0.473, 9.611, 23.199], [1.556, 6.23, 19.09], [6.837, 4.361, 22.906], [0.756, 9.279, 17.062], [8.008, 6.169, 17.692], [2.879, 7.968, 18.95], [6.833, 7.859, 22.913], [3.059, 4.361, 24.307], [9.605, 6.109, 24.668], [8.31, 4.359, 24.296], [0.291, 6.115, 21.083], [5.276, 6.243, 17.302], [4.356, 6.112, 24.682], [4.683, 3.544, 16.394], [1.913, 6.112, 24.727], [6.594, 5.978, 19.255], [2.952, 2.668, 20.622], [8.296, 9.407, 20.69], [4.358, 9.614, 24.677], [5.719, 6.109, 23.204], [4.227, 10.199, 16.694], [3.022, 9.393, 13.933], [-0.224, 10.771, 18.779], [2.763, 10.576, 15.455], [8.234, 6.329, 20.447], [9.516, 10.221, 16.953], [9.212, 8.698, 15.735], [9.879, 10.301, 12.86], [8.277, 5.071, 11.919], [7.379, 4.533, 15.694], [1.671, 6.565, 17.019], [8.938, 4.76, 16.871], [6.996, 7.346, 15.596], [2.748, 0.539, 18.77], [0.323, 2.407, 12.815], [7.936, 9.577, 17.824], [5.407, 4.317, 19.111], [3.016, 4.78, 18.373], [6.276, 2.818, 15.659], [3.781, 5.308, 16.738], [1.656, 8.171, 14.366], [7.987, 3.352, 10.516]]}, "run_times": ["melt and quench of 2 cells with the learned potential PET-MAD, 64 runs (166 atoms): 2,461 to 4,590 s each on 4 vCPUs (AMD EPYC, Intel Xeon).", "r²SCAN relaxation, 128 runs (166 atoms): 135 to 1,340 s each on 16 vCPUs (AMD EPYC, Intel Xeon).", "HSE06 single point, 3 runs (166 atoms): 553 to 999 s each on 16 vCPUs (AMD EPYC, Intel Xeon)."]}